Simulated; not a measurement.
{"material": "amorphous ZrO₂", "defect": "I in place of O", "method": "These results are calculated by density functional theory, in the hybrid HSE06 unless a key names another functional. The film is modelled by 6 periodic cells, with no surface, which were chosen from 12 for a low energy and a wide gap. First the learned potential PET-MAD-S 1.6 quenched them from the melt at about 70 K/ps, with springs to keep hot anions from pairing. r²SCAN then aged each by keeping whichever of over 100 local disturbances lowered it, and r²SCAN+rVV10 relaxed it to zero stress. Plain r²SCAN then relaxed its atoms once more. Each site is a random O atom of a cell. The film only relaxes about the defect, and isn't melted or annealed with it, so an impurity that was there during growth may be bonded otherwise. Our plane-wave PAW DFT code relaxed each charge at fixed volume and spin, first in r²SCAN (500 eV) from distorted starts and from the neighbouring charges' structures, and then in HSE06 (450 eV) from the best of those, at Γ. Spin–orbit coupling and zero-point motion are left out. Charged cells have Kumagai and Oba's correction, and vertical levels that of Gake et al., both in our own code, with the film's dielectric constants from perturbation theory in r²SCAN, at Γ in one to three of its cells.", "known_error": "In our tests, mostly on vacancies, H and main-group guests in oxides and nitrides, a site's thermodynamic level in HSE06 moved by 0.05 eV in VASP at the same structures (root mean square), by 0.2 in a cell four times as large, and by 0.2 with 60% more starts, which moved a mean of six sites by 0.1. Most hardly moved, and a few by 1 eV or more. Those starts moved HSE06's vertical levels by 0.4 eV, and formation energies in both HSE06 and r²SCAN by 0.2, apart from two sites in Si₃N₄. Where we compared them, HSE06's gaps of such cells lay from about 1.5 eV under measured ones (SiO₂ and AlN) to about 1 over (Nb₂O₅), so whether a level near an edge is in a real film's gap isn't settled.", "check_against_measurements": "In HSE06, eleven vertical levels in amorphous oxides were 0.9 eV from measured absorption, photoemission and detrapping energies (root mean square), which misses our bar of 0.6, though an absorption also has the attraction that these leave out. The error in a change was 1.2 eV, against 2.1 for predicting none. HSE06's thermodynamic levels in two silicate glasses failed against redox potentials in melts: under 80% of pairs were in order, and changes were worse than predicting none. A melt compensates each charge and these cells don't, and the errors follow the defect's charge, by about 1 eV for each unit.", "definitions": "A level is the Fermi level at which two relaxed charges are equal in energy, whatever barrier lies between them. A vertical level keeps the atoms of its first charge, and has no attraction between electron and hole. Each method's edges are its own highest filled and lowest empty levels of the same cell with nothing added. They can be tail states, and they and the film's own traps can lie on the miscoordinated atoms that a fast quench leaves. U is the level at which a charge gains an electron less that at which it loses one. It is given only at sites where every carrier is on or beside the defect, so its mean needn't be the difference of the mean levels. A carrier counts as spread if under about half of it lies in a sphere of 15 atoms' volume. So small a cell can't hold a shallow, hydrogen-like state. A state with no unpaired electron is spin-restricted. Each method has its own state of each charge, which is the lowest that it found, except that one with a spread carrier has to be 0.7 eV lower to count, and one with a carrier trapped elsewhere 0.5 eV. Charges that weren't tried can be lower, as the film itself can trap further carriers. A bond is any contact within 0.45 Å of the covalent radii's sum that no third atom bridges at over 80°. Formation energies have the Fermi level at the method's own valence edge, and exchange atoms with solid I₂ and O₂ molecules. They leave out what the glass itself gained, where undoing the defect shows a gain. An atom's spin or share is that in its Voronoi cell.", "charges_tried": ["+1", "0", "−1"], "site": "4 of 6", "place_angstrom": [6.74, 1.75, 6.03], "bonds_of_the_O_that_was_there_in_r2scan": "Zr at 2.08, Zr at 2.20, Zr at 2.25, Zr at 2.27 Å", "the_host_cells_atoms_by_number_of_bonds_in_r2scan": {"O": {"2": 1, "3": 39, "4": 31, "5": 1}, "Zr": {"5": 1, "6": 10, "7": 18, "8": 6, "9": 1}}, "structure_before_relaxing_made_from_the_r2scan_host": {"lattice_angstrom": [[11.041, -0.107, 0.122], [-0.105, 10.782, 0.028], [0.122, 0.026, 10.953]], "positions_angstrom": {"O1": [5.51, 8.08, 8.32], "O2": [8.86, 9.59, 6.84], "O3": [7.61, 2.28, 3.08], "O4": [1.16, 2.98, 8.62], "O5": [11.15, 0.5, 3.02], "O6": [10.38, 8.75, 3.16], "O7": [1.52, 3.02, 2.98], "O8": [6.47, 6.99, 5.69], "O9": [3.62, 4.67, 4.07], "O10": [1.68, 5.75, 6.64], "O11": [10.13, 2.62, 3.97], "O12": [0.01, 10.02, 5.31], "O13": [8.97, 2.96, 6.81], "O14": [3.44, 6.19, 1.74], "O15": [5.95, 10.81, 1.0], "O16": [10.96, 1.45, 0.61], "O17": [1.36, 7.7, 2.43], "O18": [6.65, 10.37, 7.87], "O19": [3.98, 9.47, 10.57], "O20": [6.3, 4.5, 7.44], "O21": [0.98, 7.93, 10.6], "O22": [0.72, 5.46, 1.34], "O23": [4.55, 5.43, 10.55], "O24": [4.47, 9.23, 6.11], "O25": [5.47, 8.26, 1.84], "O26": [9.02, 11.32, 9.09], "O27": [7.2, 5.17, 1.77], "O28": [3.93, 6.95, 5.13], "O29": [5.68, 6.32, 3.46], "O30": [2.52, 0.99, 10.52], "O31": [7.64, -1.32, 10.39], "O32": [5.76, 2.84, 0.75], "O33": [9.82, 8.29, 8.94], "O34": [1.56, 7.88, 5.03], "O35": [2.75, 9.08, 8.3], "O36": [1.91, 10.08, 1.52], "O37": [4.08, 3.5, 6.29], "O38": [7.22, 4.72, 9.86], "O39": [0.88, 5.55, 4.19], "O40": [8.94, 8.22, 0.98], "O41": [7.56, 8.13, 3.37], "O42": [6.88, 9.59, 5.28], "O43": [6.84, 4.45, 4.73], "O44": [9.06, 0.79, 5.12], "O45": [0.67, 7.89, 7.31], "O46": [8.34, 10.53, 2.71], "O47": [5.5, -0.41, 3.36], "O48": [9.83, 6.15, 10.54], "O49": [5.21, 0.97, 9.47], "O50": [3.99, 3.34, 8.91], "O51": [4.86, 1.91, 4.15], "O52": [9.47, 3.35, 9.7], "O53": [9.57, 6.08, 2.7], "O54": [1.84, 5.56, 9.3], "O55": [7.26, 2.23, 8.6], "O56": [9.19, 7.46, 5.36], "O57": [6.47, 7.07, 10.67], "O58": [8.13, 1.59, 0.54], "O59": [2.18, 0.72, 4.27], "O60": [10.13, 5.5, 7.65], "O61": [3.83, 1.21, 1.72], "O62": [4.37, 0.84, 7.04], "O63": [9.39, 4.86, 4.84], "O64": [3.43, 8.74, 3.34], "O65": [2.5, 3.34, 0.59], "O66": [1.54, 2.87, 5.88], "O67": [10.7, 0.94, 7.19], "O68": [9.55, 3.51, 1.63], "O69": [7.68, 6.7, 8.24], "O70": [0.52, 10.59, 9.18], "O71": [4.08, 5.98, 7.49], "Zr72": [10.72, 9.62, 7.65], "Zr73": [2.8, 7.58, 6.77], "Zr74": [7.3, 9.25, 1.59], "Zr75": [3.0, 2.78, 4.47], "Zr76": [8.45, 4.33, 8.25], "Zr77": [0.15, 6.69, 9.0], "Zr78": [5.44, 2.51, 7.7], "Zr79": [7.26, 0.61, 10.04], "Zr80": [8.38, 7.53, 10.12], "Zr81": [1.66, 1.44, 1.62], "Zr82": [7.89, 3.7, 0.48], "Zr83": [10.78, 4.38, 3.03], "Zr84": [10.85, 1.71, 9.5], "Zr85": [5.32, 11.05, 5.41], "Zr86": [4.04, 9.83, 1.67], "Zr87": [5.87, 1.57, 2.38], "Zr88": [5.1, 5.24, 5.52], "Zr89": [5.41, 8.26, 4.19], "Zr90": [10.85, 6.29, 5.84], "Zr91": [1.23, 9.45, 3.61], "Zr92": [1.96, 9.71, 10.28], "Zr93": [7.88, 6.15, 3.91], "Zr94": [2.4, 4.1, 7.58], "Zr95": [9.0, 9.47, 4.52], "Zr96": [2.4, 5.25, 0.23], "Zr97": [5.48, 6.19, 1.32], "Zr98": [2.59, 6.54, 3.58], "Zr99": [8.26, 3.01, 4.91], "Zr100": [0.26, 1.38, 5.06], "Zr101": [9.49, 1.45, 2.2], "Zr102": [7.15, 8.35, 7.05], "Zr103": [4.1, 2.28, 10.67], "Zr104": [10.69, 7.28, 1.55], "Zr105": [8.44, 0.9, 7.16], "Zr106": [4.62, 9.93, 8.41], "Zr107": [5.67, 6.0, 8.92], "I108": [6.74, 1.75, 6.03]}}, "gap_in_hse06_ev": 4.98, "gap_in_r2scan_ev": 3.82, "levels": [{"charges": "+1/0", "above_valence_edge_in_hse06_ev": 4.31, "below_conduction_edge_in_hse06_ev": 0.66, "above_valence_edge_in_r2scan_ev": 3.45, "notes_on_hse06": ["Here a carrier lies mainly on the film's atoms beyond the defect's first neighbours at charge 0, in a trap that the film has anyway or that the defect made."]}, {"charges": "0/−1", "above_valence_edge_in_hse06_ev": 4.44, "below_conduction_edge_in_hse06_ev": 0.54, "above_valence_edge_in_r2scan_ev": 3.6, "notes_on_hse06": ["Here a carrier lies mainly on the film's atoms beyond the defect's first neighbours at charge 0 and −1, in a trap that the film has anyway or that the defect made."]}], "states_in_hse06": [{"charge": "+1", "unpaired_electrons": 0, "lowest_of_the_charges_tried_at_fermi_levels": "below 4.31 eV", "formation_energy_in_r2scan_ev": 4.74, "correction_included_in_hse06_ev": 0.36, "bonds_of_the_added_I": "Zr at 2.78, Zr at 2.79, Zr at 2.81, Zr at 2.81, Zr at 3.01 Å", "unpaired_electrons_tried_in_either_method": [0], "starts": {"HSE06": 1, "r²SCAN": 10}, "largest_force_ev_per_angstrom": 0.024, "relaxed_positions_of_atoms_that_moved_over_0.15_angstrom": {"O1": [5.71, 8.04, 8.29], "O2": [8.85, 9.79, 6.72], "O3": [7.59, 2.46, 2.85], "O4": [1.31, 2.87, 8.59], "O9": [3.78, 4.89, 4.06], "O11": [10.21, 2.68, 3.79], "O13": [8.83, 3.04, 6.66], "O15": [5.95, 10.86, 1.17], "O18": [6.75, 10.33, 8.02], "O24": [4.26, 9.23, 6.18], "O27": [7.14, 5.24, 1.89], "O29": [5.71, 6.45, 3.54], "O32": [5.65, 2.82, 0.93], "O33": [9.41, 8.28, 8.57], "O35": [2.88, 8.94, 8.39], "O38": [7.2, 4.48, 9.97], "O39": [1.06, 5.4, 4.15], "O42": [6.95, 9.32, 5.39], "O44": [9.17, 0.94, 5.06], "O47": [5.25, -0.36, 3.53], "O51": [4.22, 2.01, 3.97], "O52": [9.66, 3.24, 9.39], "O55": [7.24, 2.18, 8.44], "O59": [2.11, 0.42, 4.6], "O62": [4.15, 0.81, 7.14], "O63": [9.52, 4.94, 4.73], "O64": [3.33, 8.81, 3.47], "O66": [1.39, 2.92, 5.82], "O69": [7.68, 6.43, 8.36], "Zr75": [2.77, 3.28, 4.41], "Zr78": [5.29, 2.52, 7.79], "Zr82": [7.67, 3.67, 0.76], "Zr83": [10.81, 4.46, 2.87], "Zr85": [3.84, 10.94, 5.21], "Zr87": [5.73, 1.56, 2.57], "Zr89": [5.48, 8.33, 4.35], "Zr91": [1.07, 9.4, 3.57], "Zr99": [8.45, 3.16, 4.73], "Zr102": [7.45, 8.27, 7.12], "Zr105": [8.58, 1.0, 7.22], "Zr106": [4.75, 9.89, 8.36], "I108": [6.44, 1.4, 5.49]}}, {"charge": "0", "unpaired_electrons": 1, "carriers": "some trapped elsewhere in the film", "lowest_of_the_charges_tried_at_fermi_levels": "above 4.31 eV and below 4.44 eV", "formation_energy_in_r2scan_ev": 8.19, "bonds_of_the_added_I": "Zr at 2.76, Zr at 2.79, Zr at 2.82, Zr at 2.83, Zr at 3.07 Å", "atoms_with_most_spin": [{"atom": "Zr99", "spin": 0.29, "from_the_added_atom_angstrom": 2.8, "bonds": "O at 2.03, O at 2.05, O at 2.06, O at 2.14, O at 2.19, O at 2.41, I at 2.79 Å"}, {"atom": "Zr93", "spin": 0.21, "from_the_added_atom_angstrom": 5.1, "bonds": "O at 2.09, O at 2.11, O at 2.14, O at 2.15, O at 2.20, O at 2.24, O at 2.56 Å"}, {"atom": "Zr83", "spin": 0.12, "from_the_added_atom_angstrom": 5.9, "bonds": "O at 2.02, O at 2.06, O at 2.06, O at 2.08, O at 2.09, O at 2.41, O at 2.53 Å"}], "other_minima": [{"uncorrected_energy_over_this_in_hse06_ev": 0.05, "unpaired_electrons": 1}], "unpaired_electrons_tried_in_either_method": [1], "starts": {"HSE06": 4, "r²SCAN": 17}, "largest_force_ev_per_angstrom": 0.035, "relaxed_positions_of_atoms_that_moved_over_0.15_angstrom": {"O1": [5.73, 8.03, 8.23], "O2": [8.86, 9.86, 6.72], "O3": [7.65, 2.44, 2.78], "O9": [3.67, 4.83, 4.09], "O11": [10.23, 2.71, 3.81], "O13": [8.86, 3.07, 6.68], "O18": [6.78, 10.32, 8.02], "O33": [9.43, 8.31, 8.59], "O35": [2.89, 8.96, 8.34], "O38": [7.15, 4.55, 9.91], "O42": [7.01, 9.28, 5.35], "O44": [9.19, 0.93, 5.02], "O51": [4.36, 1.97, 3.88], "O52": [9.49, 3.29, 9.56], "O55": [7.2, 2.18, 8.43], "O56": [9.3, 7.65, 5.65], "O59": [2.16, 0.66, 4.62], "O61": [3.83, 1.12, 1.59], "O62": [4.17, 0.78, 7.02], "O63": [9.45, 5.05, 4.88], "O64": [3.3, 9.2, 3.6], "O66": [1.39, 3.01, 5.85], "O68": [9.63, 3.49, 1.44], "O69": [7.71, 6.45, 8.32], "Zr75": [2.82, 3.12, 4.42], "Zr78": [5.26, 2.49, 7.73], "Zr83": [10.69, 4.49, 2.89], "Zr85": [3.9, 10.85, 5.0], "Zr89": [5.59, 8.26, 4.31], "Zr93": [7.81, 5.99, 3.69], "Zr99": [8.43, 3.19, 4.69], "Zr102": [7.52, 8.25, 7.08], "Zr105": [8.57, 1.05, 7.21], "Zr106": [4.76, 9.9, 8.21], "I108": [6.47, 1.35, 5.45]}}, {"charge": "−1", "unpaired_electrons": 0, "carriers": "some trapped elsewhere in the film", "lowest_of_the_charges_tried_at_fermi_levels": "above 4.44 eV", "formation_energy_in_r2scan_ev": 11.79, "correction_included_in_hse06_ev": -0.16, "bonds_of_the_added_I": "Zr at 2.79, Zr at 2.80, Zr at 2.81, Zr at 2.94, Zr at 2.98 Å", "trapped_pairs": [{"what": "a pair of electrons", "mainly_on": [{"atom": "Zr85", "share": 0.27, "from_the_added_atom_angstrom": 2.9, "bonds": "O at 2.06, O at 2.07, O at 2.09, O at 2.29, O at 2.46, O at 2.53, I at 2.94 Å"}, {"atom": "Zr73", "share": 0.21, "from_the_added_atom_angstrom": 5.7, "bonds": "O at 2.09, O at 2.09, O at 2.18, O at 2.19, O at 2.25, O at 2.30, O at 2.51 Å"}]}], "other_minima": [{"uncorrected_energy_over_this_in_hse06_ev": 0.14, "unpaired_electrons": 2}], "unpaired_electrons_tried_in_either_method": [0, 2], "starts": {"HSE06": 3, "r²SCAN": 19}, "largest_force_ev_per_angstrom": 0.028, "relaxed_positions_of_atoms_that_moved_over_0.15_angstrom": {"O1": [5.8, 8.01, 8.37], "O2": [8.89, 9.81, 6.68], "O3": [7.59, 2.43, 2.85], "O4": [1.34, 2.93, 8.58], "O7": [1.5, 3.01, 2.83], "O8": [6.54, 6.9, 5.8], "O9": [3.71, 4.83, 4.13], "O11": [10.18, 2.68, 3.78], "O13": [8.84, 3.04, 6.66], "O15": [5.95, 10.83, 1.16], "O18": [6.8, 10.3, 8.02], "O24": [4.49, 9.13, 6.28], "O27": [7.14, 5.2, 1.94], "O32": [5.65, 2.8, 0.94], "O33": [9.38, 8.31, 8.53], "O34": [1.31, 7.71, 5.0], "O35": [2.91, 8.95, 8.44], "O38": [7.2, 4.45, 9.98], "O39": [1.0, 5.35, 4.16], "O40": [9.01, 8.35, 0.91], "O42": [7.02, 9.28, 5.36], "O44": [9.15, 0.95, 5.04], "O45": [0.66, 7.98, 7.44], "O47": [5.28, -0.4, 3.52], "O51": [4.31, 2.01, 3.95], "O52": [9.66, 3.23, 9.39], "O55": [7.24, 2.15, 8.44], "O57": [6.62, 6.97, 10.8], "O62": [4.11, 0.72, 7.16], "O64": [3.33, 8.89, 3.59], "O66": [1.37, 2.93, 5.8], "O69": [7.72, 6.39, 8.36], "Zr73": [2.71, 7.83, 6.69], "Zr75": [2.77, 3.15, 4.39], "Zr78": [5.28, 2.47, 7.78], "Zr82": [7.64, 3.64, 0.76], "Zr83": [10.78, 4.45, 2.85], "Zr84": [10.98, 1.7, 9.43], "Zr85": [3.7, 10.75, 5.26], "Zr87": [5.74, 1.51, 2.6], "Zr89": [5.5, 8.31, 4.39], "Zr99": [8.4, 3.12, 4.73], "Zr102": [7.5, 8.27, 7.11], "Zr105": [8.59, 1.0, 7.21], "Zr106": [4.79, 9.83, 8.36], "I108": [6.41, 1.3, 5.5]}}]}